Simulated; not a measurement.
{"formula": "Zr3PdPt2Zn3", "space_group": "P-62m", "property": "relaxed structure and formation energy", "method": {"name": "r²SCAN", "program": "dft", "known_error": "On alloys and other crystals with few anions or none in our tests, it missed measured formation enthalpies by 0.05 eV per atom and volumes by 1.5% on average. Its competing phases and elements may have used any of our builds. Put on one zero, their energies agreed within 0.13 meV per atom in nine of ten, but about one magnetic run in fifty ended in another state."}, "notes": ["A learned potential took the relaxation's first steps, and DFT finished it. No distortion of lower symmetry was looked for, except any that an order of spins or orbitals brings, so the crystal may be unstable against one.", "The values with spin–orbit coupling rest on a further run, with no atom moved. All the others leave it out.", "The hull is built from a list of measured and predicted phases of these elements, in the same method. Most of those were relaxed by a learned potential and then loosely by DFT, which in a few left the potential's cell as it was.", "In our tests the cohesive energies of 22 transition metals missed by 0.4 eV per atom on average, and a compound carries its elements' errors in proportion.", "The states at the Fermi level are averaged over about 0.1 eV.", "Our list of phases has no other structure of this formula, so none was compared."], "structure": {"cell": {"a": 7.186, "c": 3.488}, "sites": [["Zr", "3f", 0.4021, 0, 0], ["Pd", "1a", 0, 0, 0], ["Pt", "2d", "1/3", "2/3", 0.5], ["Zn", "3g", 0.7359, 0, 0.5]], "relaxed_in": "r²SCAN", "before_relaxation": {"source": "a calculated one from the Open Quantum Materials Database", "space_group": "P-62m", "cell": {"a": 7.276, "c": 3.464}, "sites": [["Zr", "3f", 0.3991, 0, 0], ["Pd", "1a", 0, 0, 0], ["Pt", "2d", "1/3", "2/3", 0.5], ["Zn", "3g", 0.7328, 0, 0.5]]}}, "values": {"formation_energy_eV_per_atom": -0.824, "energy_above_hull_meV_per_atom": 0, "cohesive_energy_eV_per_atom": 4.93, "band_gap_eV": 0.0, "states_at_fermi_level_per_eV_per_atom": 0.57, "unenhanced_sommerfeld_coefficient_mJ_per_K2_per_mol_of_atoms": 1.35, "density_g_per_cm3": 10.29, "volume_Å3_per_atom": 17.33, "magnetic_order": "none", "formation_energy_with_spin_orbit_eV_per_atom": -0.825, "band_gap_with_spin_orbit_eV": 0.0, "states_at_fermi_level_with_spin_orbit_per_eV_per_atom": 0.54, "dimensions_of_bonding": 3, "is_polar": false, "nearest_neighbours_Å": {"Pd–Zn": 2.58, "Pt–Zn": 2.68, "Zr–Pt": 2.8}, "neighbours": {"Zr": "4 Pt at 2.80 Å, 1 Pd at 2.89 Å, 6 Zn (2 at 2.97 and 4 at 3.08 Å) and 2 Zr at 3.49 Å", "Pd": "6 Zn at 2.58 Å and 3 Zr at 2.89 Å", "Pt": "3 Zn at 2.68 Å and 6 Zr at 2.80 Å", "Zn": "2 Pd at 2.58 Å, 2 Pt at 2.68 Å and 6 Zr (2 at 2.97 and 4 at 3.08 Å)"}, "shortest_distances_of_other_pairs_Å": {"Zn–Zn": 3.29, "Pd–Pd": 3.49, "Pt–Pt": 3.49}, "lowest_mixture_of_other_formulas": [{"formula": "ZrPtZn", "space_group": "Cmcm", "share_of_atoms": 0.667, "formation_energy_eV_per_atom": -0.914, "structure_is_from": "Alexandria"}, {"formula": "ZrPdZn", "space_group": "P-62m", "share_of_atoms": 0.333, "formation_energy_eV_per_atom": -0.6, "structure_is_from": "our own calculations"}], "energy_above_that_mixture_meV_per_atom": -15}, "notes_on_the_results": {"notes": ["The formation energy is relative to ω-Zr (lower in r²SCAN than its usual form), fcc Pd (ferromagnetic in r²SCAN, unlike the real metal; the moments lower that metal by about 10 meV per Pd atom), fcc Pt and hcp Zn.", "The relaxed crystal is itself among the listed phases, one from OQMD.", "No lower state came from starting with parallel or opposed spins."]}, "run_times": {"relaxation_and_ground_state": ["The learned potential PET-MAD, first guess at the structure, which DFT may not use (9 atoms): 13 s on 4 vCPUs (AMD EPYC).", "r²SCAN single point, 9 runs: from 8 s (9 atoms, 250 k-points, light settings) to 30 s (9 atoms, 250 k-points, spin-polarised, light settings) on 4 vCPUs (AMD EPYC), summing to 2.4 min.", "r²SCAN single point, 3 runs (18 atoms, 180 k-points, spin-polarised, light settings): 23 to 34 s each on 16 vCPUs (AMD EPYC), summing to 83 s.", "r²SCAN relaxation (9 atoms, 275 k-points, 5 steps): 20 s on 4 vCPUs (AMD EPYC).", "r²SCAN relaxation (9 atoms, 686 k-points, 5 steps): 12 s on 16 vCPUs (AMD EPYC).", "r²SCAN single point with band energies (9 atoms, 396 k-points, bands at 140 k-points): 11 s on 16 vCPUs (AMD EPYC).", "r²SCAN single point with density of states (9 atoms, 144 k-points, 1,152-point k-mesh for the density of states): 19 s on 4 vCPUs (AMD EPYC).", "r²SCAN+SOC single point with density of states (9 atoms, 144 k-points, 1,152-point k-mesh for the density of states): 27 s on 16 vCPUs (AMD EPYC).", "Together these used 49 vCPU-minutes."]}}